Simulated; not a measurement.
{"formula": "Ag2CdSiTe3Se", "space_group": "Cm", "property": "Seebeck coefficient against doping and temperature", "of": {"carriers": "electrons"}, "method": {"name": "Boltzmann equation at a constant relaxation time, on r²SCAN's bands with spin–orbit coupling and without rVV10", "program": "The DFT code and BoltzTraP2 26.3.1", "known_error": "In our tests on 18 doped crystals with gaps under 1 eV in r²SCAN, it missed 76 measured coefficients by 24 μV/K in the median, and nine in ten by under 100."}, "notes": ["BoltzTraP2 interpolated the bands from 368 k-points that symmetry leaves distinct, and misses further points near the edges by about 1 meV.", "The undoped values hang on the gap, and the coefficient above all on the assumption that electrons and holes have the same relaxation time. At 300 and 600 K they hold only for a perfect crystal, since a real one's defects can outnumber so few carriers. At 300 K the coefficient can be tens of μV/K off, since the sums count no state over 18 kT from the Fermi level.", "Each mass is that of one parabolic band with as many electrons and the same conductivity or Seebeck coefficient. Those are of the electrons alone, and count the undoped crystal's own among them.", "The values without an axis are for grains of all orientations side by side. In so low a symmetry the axes are the conductivity's principal ones, which are found anew at each doping and temperature.", "While one sign of carrier conducts, the coefficient depends on how the relaxation time changes with energy, and not on its length. The second set of values has scattering in proportion to the density of states, which in doped crystals missed measurements by more, nearly always falling short, and sometimes had the wrong sign.", "Doping only moves the Fermi level in the static crystal's bands, which is crude at 10²¹ per cm³. Phonon drag and polarons are left out, and whether the crystal can be so doped or so heated isn't calculated.", "The remaining notes are on the crystal's structure and ground state.", "r²SCAN+rVV10 puts Cu's and Ag's filled d levels too high, so such a compound's gap is typically 0.6 to 1.1 eV too narrow, and can close.", "With spin–orbit coupling a gap in r²SCAN+rVV10 is usually too narrow, so it needn't be nearer the real one than the gap without."], "caution": "Some of these results are doubtful; see the notes after them.", "values": {"net_doping_per_cm3": [1e+18, 1e+19, 1e+20, 1e+21], "seebeck_coefficient_microvolt_per_K": {"300 K": [-216, -77, -45, null], "600 K": [-322, -160, -90, null], "900 K": [-321, -238, -134, null]}, "seebeck_coefficient_with_scattering_by_density_of_states_microvolt_per_K": {"300 K": [-164, -30, -3, null], "600 K": [-244, -72, 5, null], "900 K": [-276, -121, -4, null]}, "seebeck_coefficient_by_axis_microvolt_per_K": {"best conducting": {"300 K": [-216, -78, -52, null], "600 K": [-325, -167, -101, null], "900 K": [-287, -251, -147, null]}, "second": {"300 K": [-217, -76, -39, null], "600 K": [-319, -154, -83, null], "900 K": [-346, -230, -130, null]}, "third": {"300 K": [-217, -78, -41, null], "600 K": [-323, -160, -82, null], "900 K": [-337, -231, -119, null]}}, "conductivity_over_relaxation_time_1e18_per_ohm_m_s": {"300 K": [0.22, 1.9, 11, null], "600 K": [0.19, 1.7, 11, null], "900 K": [0.22, 1.4, 9.7, null]}, "conductivity_over_relaxation_time_by_axis_1e18_per_ohm_m_s": {"best conducting": {"300 K": [0.24, 2.0, 14, null], "600 K": [0.21, 1.8, 13, null], "900 K": [0.26, 1.6, 12, null]}, "second": {"300 K": [0.23, 2.0, 10, null], "600 K": [0.2, 1.7, 9.6, null], "900 K": [0.22, 1.4, 8.9, null]}, "third": {"300 K": [0.2, 1.7, 9.3, null], "600 K": [0.17, 1.5, 8.8, null], "900 K": [0.19, 1.2, 8.0, null]}}, "undoped_seebeck_coefficient_microvolt_per_K": {"300 K": -584, "600 K": -323, "900 K": -228}, "undoped_seebeck_coefficient_with_scattering_by_density_of_states_microvolt_per_K": {"300 K": -969, "600 K": -498, "900 K": -323}, "undoped_seebeck_coefficient_by_axis_microvolt_per_K": {"best conducting": {"300 K": -275, "600 K": -172, "900 K": -125}, "second": {"300 K": -870, "600 K": -458, "900 K": -318}, "third": {"300 K": -759, "600 K": -396, "900 K": -284}}, "undoped_conductivity_over_relaxation_time_1e18_per_ohm_m_s": {"300 K": 9e-06, "600 K": 0.0098, "900 K": 0.14}, "undoped_conductivity_over_relaxation_time_by_axis_1e18_per_ohm_m_s": {"best conducting": {"300 K": 1.2e-05, "600 K": 0.012, "900 K": 0.17}, "second": {"300 K": 8.1e-06, "600 K": 0.0091, "900 K": 0.12}, "third": {"300 K": 7.3e-06, "600 K": 0.0083, "900 K": 0.11}}, "undoped_carriers_of_each_sign_per_cm3": {"300 K": 31000000000000.0, "600 K": 4.1e+16, "900 K": 7.2e+17}, "fermi_level_above_the_conduction_band_bottom_eV": {"300 K": [0.01, 0.13, 0.35, null], "600 K": [-0.06, 0.1, 0.33, null], "900 K": [-0.13, 0.04, 0.3, null]}, "conductivity_mass_in_electron_masses": {"300 K": [0.13, 0.15, 0.26, null], "600 K": [0.15, 0.17, 0.27, null], "900 K": [0.18, 0.2, 0.29, null]}, "seebeck_mass_in_electron_masses": {"300 K": [0.11, 0.12, 0.33, null], "600 K": [0.13, 0.16, 0.34, null], "900 K": [0.18, 0.21, 0.38, null]}, "highest_power_factor_over_relaxation_time_1e10_W_per_m_K2_s": {"300 K": 3.1, "600 K": 12, "900 K": 24}, "doping_at_that_power_factor_per_cm3": {"300 K": 3e+20, "600 K": 3e+20, "900 K": 4e+20}, "seebeck_coefficient_at_that_power_factor_microvolt_per_K": {"300 K": -36, "600 K": -68, "900 K": -95}, "with_a_coefficient_of_at_least_100_microvolt_per_K": {"highest_power_factor_over_relaxation_time_1e10_W_per_m_K2_s": {"300 K": 1.2, "600 K": 7.7, "900 K": 23}, "doping_at_that_power_factor_per_cm3": {"300 K": 3e+18, "600 K": 7e+19, "900 K": 3e+20}, "seebeck_coefficient_at_that_power_factor_microvolt_per_K": {"300 K": -135, "600 K": -100, "900 K": -100}}, "gap_of_these_bands_eV": 0.59}, "structure": {"cell": {"a": 8.649, "b": 8.768, "c": 7.509, "beta": 124.24}, "sites": [["Ag", "4b", 0, 0.2339, 0], ["Cd", "2a", 0.508, 0, 0.4807], ["Si", "2a", 0.0165, 0, 0.4788], ["Te", "2a", 0.6615, 0, 0.2288], ["Te", "4b", 0.1205, 0.2275, 0.7269], ["Se", "2a", 0.1258, 0, 0.262]], "relaxed_in": "r²SCAN+rVV10", "starting_structure": "a calculated one from the Open Quantum Materials Database"}, "ground_state": {"method": "r²SCAN+rVV10", "program": "dft", "energy_above_hull_meV_per_atom": 41, "magnetic_order": "none"}, "notes_on_the_results": {"notes": ["The undoped crystal's own electrons and holes change the coefficient by 10 μV/K or more up to 10¹⁸ per cm³ at 900 K, and the second set's often at heavier doping and lower temperature too. Those values hang on the gap, and on giving electrons and holes the same relaxation time. r²SCAN usually makes a gap too narrow. HSE06 gives these bands a gap of 1.01 eV.", "The bands have a gap of 0.59 eV, against a gap of 0.71 eV without spin–orbit coupling.", "Within 0.3 eV of their bottom, the conduction bands have minima at Γ (one valley) and at the zone-boundary point k = (1, 0, −0.5) (one valley, 0.23 eV higher). Here k is in the reciprocal axes of the conventional cell. Valleys with a barrier of under 15 meV between them count as one.", "A null Seebeck coefficient at one doping is where the Fermi level would lie over 0.5 eV beyond the gap, which wasn't calculated.", "The highest power factor is sought among the dopings of 10¹⁷ to 10²¹ per cm³ that give the coefficient the carriers' own sign, and leave the Fermi level within 0.5 eV of the gap. At 300, 600 and 900 K it is still rising at one of those limits. At 300, 600 and 900 K its coefficient is under 100 μV/K in size, so the carriers' own conduction of heat would leave a poor thermoelectric."]}, "run_times": {"this_property": ["r²SCAN single point, 2 runs (8 atoms): 8 s (36 k-points) and 24 s (180 k-points) on 4 vCPUs (AMD EPYC).", "r²SCAN single point with band energies (8 atoms, 100 k-points, bands at 178 k-points): 10 s on 16 vCPUs (AMD EPYC).", "r²SCAN single point with band energies, 2 runs (8 atoms, 100 k-points): 17 s (bands at 15 k-points) and 18 s (bands at 29 k-points) on 4 vCPUs (AMD EPYC).", "r²SCAN+SOC single point with band energies, 4 runs (8 atoms, 75 k-points): from 29 s (bands at 35 k-points) to 81 s (bands at 172 k-points) on 16 vCPUs (AMD EPYC), summing to 3.7 min.", "BoltzTraP2, band interpolation and Boltzmann transport (8 atoms, 10 bands, 368 irreducible k-points): 24 s on 4 vCPUs (AMD EPYC).", "BoltzTraP2, band interpolation and search for valleys (8 atoms, 10 bands, 368 irreducible k-points): 19 s on 4 vCPUs (AMD EPYC).", "Together these used 70 vCPU-minutes."]}}